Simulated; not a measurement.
{"material": "amorphous Sn₇₄In₁₉Si₇ oxide", "family": "amorphous oxide semiconductors", "design": {"base": "Sn", "second": "In", "second_percent": 19, "third": "Si", "third_percent": 7, "fourth": null, "fourth_percent": 0}, "nominal_atomic_percent": {"In": 6.54, "O": 65.58, "Si": 2.41, "Sn": 25.47}, "method": "One cell of this glass, which learned potentials quenched from the melt and DFT then relaxed. One cell's values scatter about the glass's. Springs kept the hot anions from pairing. So fast a quench leaves more disorder than a real glass has, and the composition may really crystallise or unmix. VASP then calculated the cells in r²SCAN+rVV10 at one k-point, without spin. A cell counts as relaxed if no force is over 0.15 eV/Å. A learned potential proposes how the ions follow a strain or a field, and directions in which it slides are pinned. That can leave one cell's modulus a fifth too high. The moduli are Voigt's averages, an upper bound. Neighbours are counted within 1.32 times the cation's usual distance to its three nearest anions, and their means are over the cations. The mean bond length averages each kind of bond's median. The formation energy is from the elements' crystals and molecules, whose runs had their own cutoff and k-meshes, with no correction. The electrons' responses are plain r²SCAN's. The spectrum is of independent electrons on a finer mesh, with the empty bands raised by HSE06's shift. Tauc's line is fitted where α is 30,000 to 200,000 per cm, and no gap is given where it ends well below the cells' lowest transitions. The index is at 633 nm, from ε∞ in a finite field, with that spectrum's dispersion.", "check_against_measurements": {"summary": "Against measurements on dense films and bulk glasses of oxides and oxynitrides, this method's mean error, and its root-mean-square error in a change, were: density 1% low and 5% (45 cases); Young's modulus 18% low and 21% (29 cases); index 1% high and 3% (34 cases); dielectric constant κ 3% low and 37% (76 cases); Tauc gap 13% low and 23% (31 cases, and 1 with no value). Over amorphous materials of all sorts, they were 1% high and 2% for 50 bond lengths, and 1% high and 13% for 53 coordination numbers. No formation energy or thermal conductivity was compared.", "properties": {"density": {"bar": "met", "least_change_taken_as_resolved": "12%"}, "Young's modulus": {"bar": "missed, with an error in a change of 21% (23% among films), against a bar of 11% and 64% for predicting no change", "least_change_taken_as_resolved": "26%"}, "refractive index": {"bar": "missed, with an error in a change of 4.1% among films, against a bar of 3.5% and 19% for predicting no change", "least_change_taken_as_resolved": "7%"}, "dielectric constant κ": {"bar": "missed, with an error in a change of 37% (45% among films), against a bar of 15% and 90% for predicting no change", "least_change_taken_as_resolved": "57%"}, "mean bond length": {"bar": "missed, with an error in a change of 2.7% among films, against a bar of 2% and 22% for predicting no change", "least_change_taken_as_resolved": "4%"}, "mean coordination number": {"bar": "missed, with an error in a change of 13% (15% among films), against a bar of 10% and 69% for predicting no change", "least_change_taken_as_resolved": "17%"}}}, "atoms_in_the_cell": {"In": 6, "O": 65, "Si": 3, "Sn": 25}, "density_g_per_cm3": 6.299, "youngs_modulus_gpa": 119.246, "mean_coordination": 5.706, "mean_bond_length_angstrom": 2.059, "formation_energy_ev_per_atom": -1.853, "bulk_modulus_gpa": 117.193, "shear_modulus_gpa": 44.815, "failures": [], "structure_from_the_learned_potential": {"cubic_cell_side_angstrom": 10.824, "positions_angstrom": {"In": [[8.18, 8.787, 7.381], [4.29, 5.439, 0.66], [0.998, 7.28, 6.148], [8.783, 2.894, 10.447], [2.684, 4.392, 7.754], [0.138, 10.734, 5.182]], "O": [[8.036, 1.603, 4.857], [2.182, 2.467, 8.686], [1.181, 0.217, 7.88], [3.674, 9.629, 8.074], [10.069, 6.088, 6.835], [2.294, 6.62, 3.719], [4.021, 1.025, 6.809], [7.154, 10.221, 6.19], [0.343, 4.87, 9.607], [7.505, 3.736, 2.265], [5.207, 5.662, 4.998], [2.568, 10.264, 2.553], [10.209, 1.543, 9.686], [1.638, 1.487, 0.944], [6.205, 8.569, 8.275], [4.293, 4.597, 2.642], [9.115, 7.392, 1.297], [1.378, 7.22, 10.263], [0.764, 7.957, 2.25], [1.383, 8.347, 7.961], [6.232, 6.411, 1.214], [10.348, 6.877, 4.233], [10.154, 9.483, 6.963], [1.789, 5.285, 1.167], [5.454, 3.682, 0.388], [6.704, 2.657, 7.499], [9.003, 7.414, 8.985], [2.916, 5.058, 9.809], [3.616, 3.581, 5.772], [9.579, 1.995, 1.287], [6.146, 5.955, 7.496], [3.979, 7.023, 8.449], [9.858, 4.875, 2.125], [4.001, 7.607, 0.431], [10.133, 1.548, 6.48], [5.142, 10.269, 0.835], [5.075, 10.72, 4.743], [2.575, 10.169, 10.315], [2.495, 5.884, 6.249], [10.795, 9.666, 9.765], [1.931, 1.354, 5.042], [5.593, 0.479, 8.619], [9.721, 9.932, 1.277], [7.094, 1.183, 2.588], [9.613, 3.807, 4.702], [5.036, 8.114, 6.134], [8.387, 4.921, 10.406], [0.87, 3.674, 6.762], [1.405, 9.019, 4.958], [8.305, 10.066, 9.185], [7.168, 8.914, 0.327], [7.818, 7.461, 5.764], [1.54, 4.268, 3.779], [7.096, 1.688, 10.388], [4.649, 3.834, 8.192], [10.567, 1.529, 3.728], [4.089, 1.709, 2.642], [9.243, 9.889, 4.169], [6.921, 8.882, 3.231], [4.043, 1.565, 10.27], [7.631, 4.466, 5.972], [4.538, 7.953, 3.222], [7.662, 6.235, 3.548], [5.615, 2.818, 4.551], [9.302, 3.501, 8.219]], "Si": [[1.534, 5.632, 10.428], [5.327, 7.316, 7.638], [0.413, 9.624, 8.183]], "Sn": [[6.581, 10.525, 10.119], [8.815, 2.373, 3.1], [3.355, 5.092, 4.429], [5.569, 2.596, 9.419], [5.608, 8.356, 1.504], [0.325, 2.234, 8.092], [5.227, 10.164, 6.842], [0.653, 2.918, 4.902], [0.66, 5.837, 2.691], [3.377, 0.514, 1.104], [5.619, 3.001, 2.456], [8.051, 5.622, 1.597], [9.506, 5.509, 8.719], [2.51, 8.531, 3.303], [6.161, 7.397, 4.528], [9.75, 8.527, 2.861], [5.676, 4.202, 6.437], [7.091, 10.729, 4.186], [2.924, 8.289, 9.549], [3.11, 0.649, 8.668], [8.872, 5.799, 5.155], [9.115, 8.713, 10.515], [8.422, 2.683, 6.47], [0.026, 0.569, 0.512], [3.942, 1.622, 4.848]]}}, "structure_relaxed_by_dft": {"cubic_cell_side_angstrom": 10.802, "positions_angstrom": {"In": [[8.165, 8.763, 7.371], [4.275, 5.422, 0.658], [0.974, 7.274, 6.136], [8.761, 2.889, 10.439], [2.673, 4.399, 7.732], [0.135, 10.707, 5.182]], "O": [[8.019, 1.601, 4.85], [2.174, 2.476, 8.68], [1.18, 0.221, 7.853], [3.662, 9.61, 8.051], [10.043, 6.074, 6.823], [2.311, 6.603, 3.658], [4.031, 1.045, 6.807], [7.142, 10.199, 6.183], [0.337, 4.845, 9.559], [7.489, 3.737, 2.271], [5.198, 5.653, 4.988], [2.535, 10.255, 2.538], [10.196, 1.544, 9.681], [1.644, 1.525, 0.936], [6.199, 8.544, 8.279], [4.292, 4.579, 2.634], [9.092, 7.374, 1.285], [1.352, 7.195, 10.238], [0.748, 7.953, 2.242], [1.39, 8.326, 7.942], [6.199, 6.401, 1.21], [10.328, 6.852, 4.224], [10.142, 9.443, 6.937], [1.772, 5.247, 1.158], [5.458, 3.675, 0.38], [6.683, 2.635, 7.502], [8.991, 7.403, 8.968], [2.912, 5.043, 9.787], [3.591, 3.576, 5.75], [9.574, 2.008, 1.3], [6.156, 5.932, 7.48], [3.971, 6.995, 8.434], [9.827, 4.867, 2.102], [3.973, 7.606, 0.434], [10.095, 1.524, 6.496], [5.128, 10.256, 0.838], [5.062, 10.687, 4.736], [2.559, 10.157, 10.293], [2.48, 5.886, 6.213], [10.781, 9.642, 9.745], [1.934, 1.335, 5.043], [5.603, 0.467, 8.597], [9.692, 9.927, 1.285], [7.082, 1.179, 2.577], [9.609, 3.805, 4.658], [5.043, 8.099, 6.129], [8.351, 4.917, 10.378], [0.863, 3.665, 6.739], [1.41, 8.999, 4.945], [8.298, 10.064, 9.164], [7.153, 8.882, 0.323], [7.813, 7.44, 5.749], [1.538, 4.258, 3.763], [7.081, 1.681, 10.386], [4.636, 3.836, 8.166], [10.551, 1.506, 3.721], [4.084, 1.696, 2.649], [9.221, 9.868, 4.168], [6.925, 8.864, 3.212], [4.042, 1.566, 10.24], [7.623, 4.428, 5.956], [4.534, 7.964, 3.224], [7.644, 6.221, 3.535], [5.611, 2.811, 4.555], [9.268, 3.493, 8.201]], "Si": [[1.521, 5.605, 10.4], [5.328, 7.291, 7.633], [0.417, 9.604, 8.165]], "Sn": [[6.575, 10.507, 10.108], [8.806, 2.386, 3.106], [3.348, 5.088, 4.409], [5.562, 2.594, 9.392], [5.589, 8.346, 1.497], [0.321, 2.24, 8.084], [5.221, 10.142, 6.84], [0.662, 2.906, 4.883], [0.652, 5.818, 2.677], [3.366, 0.526, 1.096], [5.615, 2.985, 2.449], [8.018, 5.613, 1.581], [9.468, 5.497, 8.697], [2.498, 8.519, 3.282], [6.156, 7.385, 4.517], [9.706, 8.503, 2.857], [5.666, 4.192, 6.416], [7.081, 10.705, 4.178], [2.905, 8.27, 9.527], [3.096, 0.655, 8.644], [8.855, 5.77, 5.139], [9.103, 8.704, 10.495], [8.392, 2.645, 6.479], [0.04, 0.582, 0.532], [3.938, 1.616, 4.847]]}}, "run_times": ["melt and quench on the learned potential PET-MAD-S 1.6 (with VASP's single points, to correct its pressure), 6 runs (96 to 104 atoms): 2,313 to 5,936 s each on 16 vCPUs (AMD EPYC, Intel Xeon).", "r²SCAN+rVV10 relaxation in VASP, 6 runs (96 to 104 atoms): 412 to 3,654 s each on 16 vCPUs (AMD EPYC, Intel Xeon).", "r²SCAN response to a field in VASP, 4 runs (96 to 104 atoms): 1,848 to 3,611 s each on 16 vCPUs (AMD EPYC).", "r²SCAN+rVV10 force constants in VASP, 4 runs (96 to 104 atoms): 877 to 1,594 s each on 16 vCPUs (AMD EPYC, Intel Xeon).", "r²SCAN+rVV10 elastic constants in VASP, 6 runs (96 to 104 atoms): 1,150 to 2,554 s each on 16 vCPUs (AMD EPYC, Intel Xeon).", "HSE06 levels in VASP, 4 runs (96 to 104 atoms): 209 to 372 s each on 16 vCPUs (AMD EPYC, Intel Xeon).", "r²SCAN optical spectrum in VASP, 4 runs (96 to 104 atoms): 1,000 to 1,691 s each on 16 vCPUs (AMD EPYC, Intel Xeon)."]}